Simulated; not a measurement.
{"formula": "Ti5Ru4Ir", "space_group": "P4/mmm", "property": "relaxed structure and formation energy", "method": {"name": "r²SCAN", "program": "dft", "known_error": "On alloys and other crystals with few anions or none in our tests, it missed measured formation enthalpies by 0.05 eV per atom and volumes by 1.5% on average. Its competing phases and elements may have used any of our builds. Put on one zero, their energies agreed within 0.13 meV per atom in nine of ten, but about one magnetic run in fifty ended in another state."}, "notes": ["A learned potential took the relaxation's first steps, and DFT finished it. No distortion of lower symmetry was looked for, except any that an order of spins or orbitals brings, so the crystal may be unstable against one.", "The values with spin–orbit coupling rest on a further run, with no atom moved and the spins started along c. All the others leave it out.", "The hull is built from a list of measured and predicted phases of these elements, in the same method. Most of those were relaxed by a learned potential and then loosely by DFT, which in a few left the potential's cell as it was.", "In our tests the cohesive energies of 22 transition metals missed by 0.4 eV per atom on average, and a compound carries its elements' errors in proportion.", "The states at the Fermi level are averaged over about 0.1 eV.", "A label such as Ti1 counts that element's sites, in the structure's order.", "The formation energy is relative to ω-Ti (lower in r²SCAN than its usual form), hcp Ru and fcc Ir.", "Our list of phases has no other structure of this formula, so none was compared."], "caution": "Some of these results are doubtful; see the notes after them.", "structure": {"cell": {"a": 3.075, "c": 15.322}, "sites": [["Ti", "1a", 0, 0, 0], ["Ti", "2g", 0, 0, 0.1986], ["Ti", "2g", 0, 0, 0.3969], ["Ru", "2h", 0.5, 0.5, 0.1], ["Ru", "2h", 0.5, 0.5, 0.3], ["Ir", "1d", 0.5, 0.5, 0.5]], "relaxed_in": "r²SCAN", "before_relaxation": {"source": "a calculated one from the Alexandria database", "space_group": "P4/mmm", "cell": {"a": 3.096, "c": 15.346}, "sites": [["Ti", "1a", 0, 0, 0], ["Ti", "2g", 0, 0, 0.1993], ["Ti", "2g", 0, 0, 0.3983], ["Ru", "2h", 0.5, 0.5, 0.1001], ["Ru", "2h", 0.5, 0.5, 0.3003], ["Ir", "1d", 0.5, 0.5, 0.5]]}}, "values": {"formation_energy_eV_per_atom": -0.854, "energy_above_hull_meV_per_atom": 15, "cohesive_energy_eV_per_atom": 6.43, "band_gap_eV": 0.0, "states_at_fermi_level_per_eV_per_atom": 0.35, "unenhanced_sommerfeld_coefficient_mJ_per_K2_per_mol_of_atoms": 0.83, "density_g_per_cm3": 9.58, "volume_Å3_per_atom": 14.48, "magnetic_order": "ferromagnetic", "kind_of_order_is_decided_in_this_method": false, "net_moment_μB_per_formula_unit": 0.16, "formation_energy_with_spin_orbit_eV_per_atom": -0.852, "band_gap_with_spin_orbit_eV": 0.0, "states_at_fermi_level_with_spin_orbit_per_eV_per_atom": 0.37, "dimensions_of_bonding": 3, "is_polar": false, "nearest_neighbours_Å": {"Ti–Ru": 2.63, "Ti–Ir": 2.69}, "neighbours": {"Ti1": "8 Ru at 2.66 Å and 6 Ti (2 at 3.04 and 4 at 3.07 Å)", "Ti2": "8 Ru (4 at 2.65 and 4 at 2.67 Å) and 6 Ti (2 at 3.04 and 4 at 3.07 Å)", "Ti3": "4 Ru at 2.63 Å, 4 Ir at 2.69 Å and 6 Ti (1 at 3.04, 4 at 3.07 and 1 at 3.16 Å)", "Ru1": "8 Ti (4 at 2.65 and 4 at 2.66 Å) and 6 Ru (2 at 3.06 and 4 at 3.07 Å)", "Ru2": "8 Ti (4 at 2.63 and 4 at 2.67 Å), 1 Ir at 3.06 Å and 5 Ru (1 at 3.06 and 4 at 3.07 Å)", "Ir": "8 Ti at 2.69 Å, 2 Ru at 3.06 Å and 4 Ir at 3.07 Å"}, "lowest_mixture_of_other_formulas": [{"formula": "Ti6Ru5Ir", "space_group": "Immm", "share_of_atoms": 0.96, "formation_energy_eV_per_atom": -0.865, "structure_is_from": "Alexandria"}, {"formula": "TiIr", "space_group": "Cmmm", "share_of_atoms": 0.04, "formation_energy_eV_per_atom": -0.957, "structure_is_from": "OQMD"}], "energy_above_that_mixture_meV_per_atom": 15}, "notes_on_the_results": {"notes": ["Another state ties with parallel spins, which are shown by convention.", "The magnetic order is undecided, since the lowest states are too close to rank with confidence. DFT often gives a metal weak moments that the real one lacks, so this one's may not be real.", "The moments vanish in a run with spin–orbit coupling, so the magnetic order that is given may exist only without it."]}, "run_times": {"relaxation_and_ground_state": ["The learned potential PET-MAD, first guess at the structure, which DFT may not use (10 atoms): 11 s on 4 vCPUs (Intel Xeon).", "r²SCAN single point, 4 runs (10 atoms): from 10 s (64 k-points, spin-polarised) to 22 s (256 k-points, spin-polarised, light settings) on 4 vCPUs (AMD EPYC), summing to 65 s.", "r²SCAN single point, 7 runs (spin-polarised): from 7 s to 57 s (both of those: 20 atoms, 128 k-points, light settings) on 16 vCPUs (AMD EPYC), summing to 2.6 min.", "r²SCAN relaxation, 2 runs (10 atoms, 288 k-points, spin-polarised): 17 s (6 steps) and 18 s (5 steps) on 16 vCPUs (AMD EPYC).", "r²SCAN single point with band energies (10 atoms, 676 k-points, bands at 162 k-points, spin-polarised): 24 s on 16 vCPUs (AMD EPYC).", "r²SCAN single point with density of states (10 atoms, 162 k-points, 1,296-point k-mesh for the density of states, spin-polarised): 19 s on 16 vCPUs (AMD EPYC).", "r²SCAN+SOC single point with density of states (10 atoms, 162 k-points, 1,296-point k-mesh for the density of states): 49 s on 16 vCPUs (AMD EPYC).", "Together these used 81 vCPU-minutes."]}}